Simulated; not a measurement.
{"formula": "K3La(PO4)2", "space_group": "P2_1/m", "property": "phonon spectrum", "method": {"name": "harmonic phonons by finite displacements in r²SCAN", "program": "Our DFT code for the forces and phonopy 4.13 for the interpolation, with our own scripts for the force constants and sums", "known_error": "In our tests of r²SCAN, 11 of 136 crystals with a measured structure had an imaginary mode, and in 7 crystals whose lowest mode was at 20i to 73i cm⁻¹, VASP's lay within 9 cm⁻¹ of it."}, "notes": ["The force constants are from frozen waves at 8 distinct wavevectors, on a superlattice that is at least 11 Å across.", "The LO–TO splitting is from Born charges and ε∞ found by perturbation theory in our DFT code with r²SCAN.", "The optical frequencies at Γ are without the shift of the longitudinal modes.", "The zone's boundary is listed only where a wave doubles the cell.", "The dispersion's lines are in the reciprocal axes of the conventional cell, and run from Γ up to the wave that doubles the primitive cell. A point with * is interpolated, which is least sure for the lowest branches, and can make a real mode imaginary. At ζ = 0 the longitudinal modes have their shift for that direction.", "A negative frequency is an imaginary one.", "Wavevectors q are in the reciprocal axes of the conventional cell.", "The remaining notes are on the crystal's structure and ground state.", "The gap in r²SCAN is typically 20 to 30% too narrow, by our tests."], "caution": "Some of these results are doubtful; see the notes after them.", "values": {"has_imaginary_modes": true, "most_imaginary_frequency_cm-1": -52, "most_imaginary_at": "Γ", "highest_frequency_cm-1": 1123, "optical_frequencies_at_gamma_cm-1": [-52, 68, 74, 84, 95, 96, 97, 100, 104, 109, 113, 113, 119, 119, 125, 129, 133, 137, 140, 143, 147, 147, 147, 156, 159, 161, 162, 170, 170, 171, 173, 174, 177, 191, 197, 197, 197, 201, 201, 208, 210, 216, 218, 230, 232, 388, 400, 402, 403, 406, 414, 430, 447, 537, 539, 551, 552, 559, 561, 567, 571, 573, 579, 582, 600, 928, 928, 952, 958, 959, 960, 977, 1000, 1014, 1015, 1017, 1020, 1038, 1074, 1095, 1102], "highest_longitudinal_frequency_at_gamma_cm-1": 1123, "frequencies_at_zone_boundary_cm-1": {"q = (0, 0, 1/2)": [-47, 21, 46, 51, 66, 89, 91, 95, 95, 98, 101, 102, 108, 109, 115, 120, 120, 120, 123, 134, 136, 139, 143, 143, 143, 147, 158, 159, 159, 163, 166, 167, 173, 175, 178, 185, 192, 196, 197, 199, 200, 205, 208, 209, 215, 217, 265, 277, 388, 399, 405, 405, 408, 413, 430, 448, 537, 539, 551, 554, 561, 563, 568, 573, 578, 578, 584, 601, 928, 929, 952, 958, 959, 959, 979, 1014, 1015, 1017, 1021, 1033, 1076, 1094, 1098, 1101], "q = (1/2, 0, 0)": [-43, 41, 49, 70, 73, 82, 82, 89, 91, 93, 102, 110, 112, 114, 116, 117, 131, 132, 132, 134, 138, 139, 142, 147, 148, 152, 152, 157, 159, 159, 160, 172, 174, 174, 179, 183, 188, 192, 192, 193, 198, 203, 208, 218, 221, 222, 240, 261, 390, 399, 403, 404, 410, 412, 426, 451, 538, 546, 547, 550, 560, 560, 563, 572, 576, 576, 597, 600, 928, 929, 955, 958, 959, 960, 977, 999, 1015, 1015, 1019, 1045, 1051, 1067, 1113, 1120], "q = (1/2, 0, 1/2)": [-38, 46, 67, 68, 77, 78, 81, 84, 91, 95, 109, 112, 115, 118, 118, 118, 123, 124, 129, 133, 138, 140, 143, 148, 150, 152, 157, 158, 160, 161, 163, 163, 172, 174, 175, 184, 186, 190, 191, 200, 203, 204, 208, 218, 219, 232, 234, 254, 391, 402, 403, 406, 409, 413, 427, 452, 538, 545, 547, 550, 554, 562, 568, 573, 576, 576, 596, 596, 928, 929, 955, 957, 958, 959, 976, 1015, 1015, 1015, 1035, 1046, 1046, 1058, 1109, 1119], "q = (0, 1/2, 0)": [59, 59, 69, 69, 87, 87, 95, 95, 101, 101, 111, 111, 114, 114, 114, 114, 128, 128, 134, 134, 139, 139, 146, 146, 151, 151, 158, 158, 166, 166, 171, 171, 175, 175, 186, 186, 192, 192, 195, 195, 207, 207, 212, 212, 222, 222, 236, 236, 393, 393, 408, 408, 412, 412, 438, 438, 544, 544, 549, 549, 560, 560, 565, 565, 584, 584, 592, 592, 928, 928, 953, 953, 972, 972, 1000, 1000, 1020, 1020, 1022, 1022, 1079, 1079, 1098, 1098], "q = (1/2, 1/2, 0)": [64, 64, 85, 85, 87, 87, 102, 102, 108, 108, 111, 111, 122, 122, 123, 123, 131, 131, 134, 134, 137, 137, 143, 143, 149, 149, 157, 157, 163, 163, 167, 167, 170, 170, 185, 185, 193, 193, 197, 197, 204, 204, 212, 212, 217, 217, 235, 235, 398, 398, 406, 406, 417, 417, 436, 436, 542, 542, 548, 548, 557, 557, 564, 564, 584, 584, 592, 592, 928, 928, 952, 952, 974, 974, 995, 995, 1022, 1022, 1033, 1033, 1072, 1072, 1096, 1096], "q = (0, 1/2, 1/2)": [65, 65, 74, 74, 81, 81, 92, 92, 100, 100, 106, 106, 108, 108, 120, 120, 126, 126, 134, 134, 138, 138, 144, 144, 150, 150, 160, 160, 169, 169, 171, 171, 172, 172, 181, 181, 194, 194, 197, 197, 204, 204, 216, 216, 228, 228, 236, 236, 394, 394, 407, 407, 414, 414, 437, 437, 544, 544, 547, 547, 559, 559, 567, 567, 588, 588, 589, 589, 928, 928, 953, 953, 970, 970, 999, 999, 1018, 1018, 1023, 1023, 1081, 1081, 1099, 1099], "q = (1/2, 1/2, 1/2)": [69, 69, 85, 85, 88, 88, 90, 90, 107, 107, 110, 110, 116, 116, 124, 124, 130, 130, 132, 132, 140, 140, 143, 143, 148, 148, 153, 153, 161, 161, 170, 170, 179, 179, 181, 181, 191, 191, 195, 195, 206, 206, 212, 212, 219, 219, 238, 238, 399, 399, 407, 407, 417, 417, 435, 435, 542, 542, 547, 547, 556, 556, 567, 567, 586, 586, 589, 589, 928, 928, 952, 952, 972, 972, 996, 996, 1020, 1020, 1033, 1033, 1070, 1070, 1099, 1099]}, "dispersion_cm-1": {"(ζ, 0, 0)": {"ζ = 0": [-52, 0, 0, 0, 68, 74, 84, 95, 96, 97, 100, 104, 109, 113, 114, 119, 119, 125, 129, 133, 140, 142, 143, 147, 147, 149, 156, 159, 161, 167, 170, 171, 172, 173, 174, 184, 191, 197, 197, 200, 201, 204, 210, 216, 218, 222, 230, 275, 388, 400, 402, 403, 406, 414, 430, 447, 537, 546, 551, 552, 560, 561, 567, 571, 573, 579, 599, 600, 928, 929, 954, 958, 959, 960, 977, 1002, 1014, 1015, 1017, 1036, 1038, 1094, 1102, 1122], "ζ = 1/4*": [-48, 27, 30, 52, 73, 75, 78, 91, 96, 98, 104, 107, 109, 112, 113, 117, 123, 128, 134, 136, 137, 143, 145, 146, 148, 148, 156, 156, 160, 163, 166, 171, 172, 174, 177, 182, 190, 193, 194, 194, 203, 203, 209, 218, 219, 224, 233, 269, 389, 400, 401, 405, 409, 412, 428, 450, 537, 545, 550, 551, 560, 561, 564, 571, 574, 578, 598, 600, 928, 929, 955, 958, 959, 960, 977, 1001, 1014, 1015, 1018, 1040, 1043, 1081, 1109, 1122], "ζ = 1/2": [-43, 41, 49, 70, 73, 82, 82, 89, 91, 93, 102, 110, 112, 114, 116, 117, 131, 132, 132, 134, 138, 139, 142, 147, 148, 152, 152, 157, 159, 159, 160, 172, 174, 174, 179, 183, 188, 192, 192, 193, 198, 203, 208, 218, 221, 222, 240, 261, 390, 399, 403, 404, 410, 412, 426, 451, 538, 546, 547, 550, 560, 560, 563, 572, 576, 576, 597, 600, 928, 929, 955, 958, 959, 960, 977, 999, 1015, 1015, 1019, 1045, 1051, 1067, 1113, 1120]}, "(0, ζ, 0)": {"ζ = 0": [-32, 0, 0, 0, 68, 74, 84, 95, 96, 99, 104, 104, 109, 113, 119, 119, 120, 125, 129, 133, 137, 140, 143, 147, 147, 147, 156, 159, 162, 162, 170, 171, 173, 174, 177, 178, 191, 197, 197, 197, 201, 208, 209, 216, 218, 230, 232, 282, 389, 402, 403, 403, 406, 414, 430, 447, 539, 544, 551, 552, 559, 561, 567, 571, 577, 579, 582, 600, 928, 929, 952, 959, 960, 977, 984, 1001, 1015, 1017, 1020, 1038, 1074, 1093, 1095, 1102], "ζ = 1/4*": [28, 41, 54, 62, 77, 84, 89, 91, 97, 103, 106, 109, 110, 114, 118, 120, 124, 130, 132, 133, 135, 139, 143, 146, 150, 154, 154, 159, 165, 165, 169, 170, 174, 178, 183, 187, 189, 191, 195, 196, 204, 208, 208, 215, 218, 220, 226, 269, 392, 397, 402, 409, 410, 414, 431, 445, 540, 545, 550, 551, 559, 561, 564, 568, 582, 583, 585, 597, 928, 928, 951, 958, 968, 974, 993, 999, 1015, 1017, 1025, 1032, 1074, 1090, 1093, 1101], "ζ = 1/2": [59, 59, 69, 69, 87, 87, 95, 95, 101, 101, 111, 111, 114, 114, 114, 114, 128, 128, 134, 134, 139, 139, 146, 146, 151, 151, 158, 158, 166, 166, 171, 171, 175, 175, 186, 186, 192, 192, 195, 195, 207, 207, 212, 212, 222, 222, 236, 236, 393, 393, 408, 408, 412, 412, 438, 438, 544, 544, 549, 549, 560, 560, 565, 565, 584, 584, 592, 592, 928, 928, 953, 953, 972, 972, 1000, 1000, 1020, 1020, 1022, 1022, 1079, 1079, 1098, 1098]}, "(0, 0, ζ)": {"ζ = 0": [-52, 0, 0, 0, 68, 74, 84, 96, 96, 97, 100, 104, 109, 113, 114, 119, 119, 125, 129, 133, 137, 140, 143, 147, 147, 151, 156, 159, 161, 163, 170, 171, 173, 174, 177, 184, 191, 197, 197, 199, 201, 208, 210, 216, 218, 229, 230, 290, 388, 400, 403, 404, 406, 414, 430, 448, 537, 539, 551, 552, 561, 567, 568, 573, 577, 579, 584, 600, 928, 929, 952, 958, 959, 960, 977, 1014, 1015, 1017, 1019, 1038, 1073, 1094, 1098, 1102], "ζ = 1/4*": [-50, 14, 25, 50, 66, 70, 86, 94, 97, 98, 101, 105, 110, 113, 116, 119, 120, 123, 126, 133, 139, 141, 142, 143, 147, 148, 157, 157, 164, 165, 166, 168, 172, 173, 180, 181, 192, 196, 197, 200, 201, 206, 209, 211, 218, 219, 250, 286, 388, 399, 404, 405, 407, 413, 430, 448, 537, 539, 551, 553, 561, 565, 568, 573, 577, 579, 584, 600, 928, 929, 952, 958, 959, 960, 978, 1014, 1015, 1017, 1020, 1036, 1075, 1094, 1098, 1102], "ζ = 1/2": [-47, 21, 46, 51, 66, 89, 91, 95, 95, 98, 101, 102, 108, 109, 115, 120, 120, 120, 123, 134, 136, 139, 143, 143, 143, 147, 158, 159, 159, 163, 166, 167, 173, 175, 178, 185, 192, 196, 197, 199, 200, 205, 208, 209, 215, 217, 265, 277, 388, 399, 405, 405, 408, 413, 430, 448, 537, 539, 551, 554, 561, 563, 568, 573, 578, 578, 584, 601, 928, 929, 952, 958, 959, 959, 979, 1014, 1015, 1017, 1021, 1033, 1076, 1094, 1098, 1101]}}, "density_of_states": {"bin_width_cm-1": 100, "percent_of_modes": [10, 37, 10, 2, 7, 14, 0, 0, 0, 9, 9, 1], "percent_imaginary": 0.3}, "mean_frequency_cm-1": null, "zero_point_energy_meV_per_atom": null, "vibrational_entropy_J_per_K_mol_atoms": null, "isochoric_heat_capacity_J_per_K_mol_atoms": null}, "structure": {"cell": {"a": 7.483, "b": 5.66, "c": 9.66, "beta": 90.86}, "sites": [["K", "2e", 0.0095, 0.25, 0.1898], ["K", "2e", 0.3003, 0.25, 0.9165], ["K", "2e", 0.8614, 0.25, 0.5956], ["La", "2e", 0.5081, 0.25, 0.2931], ["P", "2e", 0.2971, 0.25, 0.5749], ["P", "2e", 0.7394, 0.25, 0.9153], ["O", "2e", 0.2149, 0.25, 0.4268], ["O", "2e", 0.5027, 0.25, 0.5609], ["O", "2e", 0.6827, 0.25, 0.0689], ["O", "2e", 0.9419, 0.25, 0.9013], ["O", "4f", 0.2376, 0.0268, 0.6536], ["O", "4f", 0.3403, 0.5275, 0.1566]], "relaxed_in": "r²SCAN", "starting_structure": "a calculated one from the Materials Project"}, "ground_state": {"method": "r²SCAN", "program": "our DFT code", "energy_above_hull_meV_per_atom": 0, "magnetic_order": "none"}, "notes_on_the_results": {"notes": ["There are imaginary modes at 4 of the 8 wavevectors that were calculated. The lowest calculated mode is 52i cm⁻¹ at Γ. It has 72% of its kinetic energy on O and 15% on La, and moves the atoms mostly along b. O moves furthest. So the crystal would distort at 0 K, unless zero-point motion prevents it. Heat can make such a structure stable, which harmonic phonons can't show.", "The sums over the modes don't count as values, since they need every mode to be real. With every imaginary mode, which is 0.3% of all, taken as a real one of the same size, the sums over the zone give a mean frequency of 396 cm⁻¹, a zero-point energy of 73.7 meV per atom, and at 298 K an entropy of 22.7 and a heat capacity of 18.2 J/(K·mol of atoms). The lowest gap in the spectrum runs from 293 to 388 cm⁻¹."]}, "run_times": {"this_property": ["Our DFT code, r²SCAN single point (28 atoms, 32 k-points): 23 s on 4 vCPUs (AMD EPYC).", "Our DFT code, r²SCAN single point, 214 runs: from 9 s (28 atoms, 32 k-points) to 54 s (56 atoms, 16 k-points) on 16 vCPUs, summing to 66 min.", "Our DFT code, r²SCAN DFPT permittivity and Born charges with their ground state (28 atoms, 24 k-points, further k-points of its own for the field's response): 13 s on 16 vCPUs (AMD EPYC).", "phonopy, phonon spectrum and thermal properties from given force constants (28 atoms): 7 s on 4 vCPUs (AMD EPYC).", "phonopy, phonon density of states from given force constants (28 atoms): 3 s on 4 vCPUs (AMD EPYC).", "phonopy, phonon dispersion from given force constants (28 atoms): 2 s on 4 vCPUs (AMD EPYC).", "Together these used 18 vCPU-hours."]}}